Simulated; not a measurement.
{"formula": "AgUBr6", "space_group": "P-31m", "property": "orbital make-up of the electronic states", "method": {"name": "r²SCAN+rVV10, with Löwdin's projections of the states", "program": "our DFT code", "known_error": "In our tests on 61 crystals, our DFT code and VASP agreed within 0.05 eV on a centre and 1 point on a share nine times in ten, but another choice of orbitals often changes a share by 10 to 60% of itself, and typically moves a centre by 0.1 eV, or by 0.3 for an early metal's d and 0.7 for a metal's p."}, "notes": ["Our DFT code projects the states on free atoms' orbitals, made orthogonal by Löwdin's method, and our own script averages over energy, so counts and shares are approximate.", "A shell's centre is the mean energy of the middle 80% of its filled states, over all its element's atoms, and its marks are the means around their 10% and 90% points. Its count includes its share of the bonds, so a formally empty shell has one too.", "Energies are from the valence-band top, and states are counted down to −12 eV, or −17 for U 6d and Br 4p. A shell may have gaps between its marks, so its centre is a mean and needn't be a level. Weight in a distant band can pull a mark far out, and the centre too.", "In reality the 5f states of U are much changed by spin–orbit coupling and by correlation, which are left out, so their figures are only a rough guide.", "The shares of the highest filled and the lowest empty state are means over any states that are degenerate with them. Those within 0.3 eV can differ, since a flatter band nearby can outweigh that state.", "The rest of the states lies in shells that aren't named, such as most elements' outer s, or in no orbital, as between the atoms. Most metals' empty p shells aren't projected on, so their neighbours' counts and shares take in part of that weight.", "The d shell of U is wide enough to take in part of the neighbours' states, so its weight in the filled states can be too high.", "These states are calculated without spin–orbit coupling, which would split Br 4p.", "The remaining notes are on the crystal's structure and ground state.", "A partly filled 5f shell has several states in r²SCAN, and a calculation can end in one that is up to 0.1 eV per atom above the lowest, with another gap and another ranking of the magnetic orders.", "The ground state's moments on uranium are the spins alone, without the orbital moments that spin–orbit coupling brings. The real moments on uranium, and their order, may be quite different, or they may vanish.", "r²SCAN puts the filled 5f levels of uranium too high and the empty ones too low, so the real gap may be much wider than r²SCAN's, as it was by 1.5 to 2 eV in our tests of three dioxides.", "With spin–orbit coupling a gap in r²SCAN+rVV10 is usually too narrow, so it needn't be nearer the real one than the gap without.", "r²SCAN+rVV10 can choose the wrong magnetic order, or give one to a crystal that really has none."], "caution": "The crystal's structure or ground state is in some doubt; see the notes after the results.", "structure": {"cell": {"a": 6.693, "c": 6.749}, "sites": [["Ag", "1a", 0, 0, 0], ["U", "1b", 0, 0, 0.5], ["Br", "6k", 0.3275, 0, 0.2666]], "relaxed_in": "r²SCAN+rVV10", "starting_structure": "a guess, made by putting other elements into another crystal's structure, and relaxing or resizing it with learned potentials"}, "values": {"filled_shells": {"Ag 4d": {"electrons_per_atom": 9.9, "centre_eV": -2.4, "lower_mark_eV": -3.6, "upper_mark_eV": -0.6}, "U 6d": {"electrons_per_atom": 2.6, "centre_eV": null, "lower_mark_eV": null, "upper_mark_eV": -1.9}, "U 5f": {"electrons_per_atom": 2.8, "centre_eV": -1.06, "lower_mark_eV": -2.2, "upper_mark_eV": -0.2}, "Br 4p": {"electrons_per_atom": 5.2, "centre_eV": -2.09, "lower_mark_eV": -3.5, "upper_mark_eV": -0.7}}, "shares_within_0.3_eV_of_the_valence_band_top_percent": {"Br 4p": 48, "U 5f": 28, "Ag 4d": 23, "U 6d": 1}, "shares_within_0.3_eV_of_the_conduction_band_bottom_percent": {"U 5f": 74, "Br 4p": 24, "Ag 4d": 1, "the rest": 2}, "shares_of_the_highest_filled_state_percent": {"Br 4p": 66, "Ag 4d": 31, "U 6d": 2}, "shares_of_the_lowest_empty_state_percent": {"U 5f": 79, "Br 4p": 19, "the rest": 2}, "other_spins_edge_below_the_valence_band_top_eV": 0.03, "other_spins_edge_above_the_conduction_band_bottom_eV": 0.39, "top_and_bottom_have_opposite_spins": false}, "ground_state": {"method": "r²SCAN+rVV10", "program": "our DFT code", "energy_above_hull_meV_per_atom": 5, "magnetic_order": "ferromagnetic", "kind_of_order_is_decided_in_this_method": false}, "notes_on_the_results": {"notes": ["Part of U 6d lies far down, among the s bands, which pull its lower mark down to −14.4 eV, and can pull its centre too, which comes out at −4.72 eV, so neither is given as a value.", "The remaining notes are on the crystal's structure and ground state.", "The crystal's relaxation began in space group C2 with 8 atoms in the primitive cell, and ended within 0.03 Å of the higher symmetry of space group P-31m.", "The crystal lies 5 meV per atom above another structure of this formula, one from Alexandria in space group C2/m.", "The magnetic order is undecided, since the lowest states are too close to rank with confidence."]}, "run_times": {"this_property": ["Our DFT code, r²SCAN+rVV10 single point with density of states (8 atoms, 100 k-points, 900-point k-mesh for the density of states, spin-polarised): 51 s on 16 vCPUs (Intel Xeon)."]}}